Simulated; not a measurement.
{"formula": "CuZnMnSnSe4", "space_group": "I-4", "property": "band gap and magnetic moments under pressure", "method": {"name": "r²SCAN+rVV10, from cells of slightly less and more volume with the shape and atoms relaxed, at 0 K", "program": "dft", "known_error": "In our tests of r²SCAN on nine mostly stiff crystals without moments, the gap's dE/d ln V was on average 1.0 eV from the measured one and its dE/dP 7 meV per GPa, though a soft crystal's error per GPa can be many times that, and those tests say nothing of a magnet's slopes."}, "notes": ["The slopes leave out spin–orbit coupling, which can change them.", "The remaining notes are on the crystal's structure and ground state.", "r²SCAN+rVV10 can choose the wrong magnetic order, or give one to a crystal that really has none."], "caution": "Some of these results are doubtful; see the notes after them.", "structure": {"cell": {"a": 5.805, "c": 11.657}, "sites": [["Cu", "2a", 0, 0, 0], ["Zn", "2c", 0, 0.5, 0.25], ["Mn", "2d", 0, 0.5, 0.75], ["Sn", "2b", 0, 0, 0.5], ["Se", "8g", 0.2219, 0.2301, 0.1303]], "relaxed_in": "r²SCAN+rVV10", "starting_structure": "a calculated one from the Open Quantum Materials Database"}, "values": {"gap_slope_with_pressure_meV_per_GPa": 30.0, "gap_slope_with_log_volume_eV": -1.59, "least_direct_gap_slope_with_log_volume_eV": -1.19, "log_moment_slope_with_log_volume": 0.15, "hydrostatic_bulk_modulus_GPa": 53.0}, "ground_state": {"method": "r²SCAN+rVV10", "program": "dft", "energy_above_hull_meV_per_atom": 99, "band_gap_eV": 0.11, "band_gap_with_spin_orbit_eV": 0.1, "magnetic_order": "antiferromagnetic"}, "notes_on_the_results": {"notes": ["With 1% less and more volume (steps of 0.01 in ln V), and the shape and atoms relaxed, in the same magnetic order, the pressure changes by +0.53 and −0.53 GPa, which is a bulk modulus of 53.0 GPa. Each 1% of volume changes a by 0.35% and c by 0.29%.", "The r²SCAN+rVV10 gap changes by +17 meV when squeezed and by −15 meV when stretched, so dE/d ln V is −1.59 eV and dE/dP is 30.0 meV per GPa.", "The least direct gap changes by +13 meV when squeezed and by −11 meV when stretched, so its dE/d ln V is −1.19 eV and its dE/dP is 22.4 meV per GPa.", "The integral of the spin density's size, which is 0.66 μB per atom, changes by −0.14% when squeezed and by +0.16% when stretched, so d ln m/d ln V is 0.15.", "Its elastic constants give a hydrostatic bulk modulus of 56.4 GPa instead, so the modulus and any slopes are rough.", "The remaining notes are on the crystal's structure and ground state.", "A non-collinear magnetic order, of which none was calculated, is likely to be lower.", "In its magnetic order, a distortion strains the crystal by up to 1.8% and shifts atoms by up to 0.08 Å, which is averaged out in the structure that is given.", "Calculated moments can open a gap as narrow as this crystal's in one that is really a metal, as r²SCAN's do in TaSe₂, though a real gap may also be wider."]}, "run_times": {"this_property": ["r²SCAN+rVV10 relaxation in a fixed cell, 11 runs (16 atoms, 120 k-points, spin-polarised): from 65 s (3 steps) to 2.1 min (5 steps) on 16 vCPUs (AMD EPYC), summing to 18 min.", "r²SCAN+rVV10 single point with band energies, 3 runs (16 atoms, 120 k-points, spin-polarised): from 1.9 min to 2.4 min (both of those: bands at 214 k-points) on 16 vCPUs (AMD EPYC), summing to 6.4 min.", "Together these used 6.5 vCPU-hours."]}}